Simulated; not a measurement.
{"series": "Wet etching by water, with 4 further water molecules: MO₂(OH)–OMO₂OH", "what_changes": "the element M", "about": "These values are gathered from the members' own records, and the series may have further members that aren't given here. A pair of members is compared in the methods that have both. The methods disagree on it if two put it in opposite orders, each by more than any stated margin, and it's otherwise too close to tell if one is within that margin. Signs are counted likewise. A percentage is null where the mean size is within the margin. Agreement between methods doesn't show that they're right.", "quantities": [{"quantity": "the free-energy barrier at 25 °C, in kJ/mol, as the largest rise from the separate reactants, their complex or an intermediate", "methods_and_checks": ["Each cluster is a free molecule, whose name gives the bond that breaks after a dash, or as atoms 1 and 2 of its SMILES, and one step's rate isn't a film's etch rate. The functionals' values are def2-TZVPD single points by PySCF 2.15.1, in SMD water unless another continuum is named, on B3LYP-D4's structures, which a learned potential proposed, and with B3LYP-D4's vibrations. Any CCSD(T) is Psi4 1.11's DLPNO, with MP2's correction to the basis limit and ωB97M-V's solvation. The separate reactants are the cluster alone, and the etchant with its waters, each at 1 mol/L but for water, which is pure. Every method's barrier is along the path whose top is the lowest found by ωB97M-V, though it may start from a minimum beside that path, and every method's highest free energy is on that same path, which needn't be the lowest by the other methods. These calculations missed their check against measurements. ωB97M-V's barriers are 13 kJ/mol (17%) off on average for molecules in water, and order 49 of 53 clearly different pairs rightly, but its differences are about as far off as the measured ones are large. Against films' etch rates it's 27 kJ/mol (30%) off for Si, Ge and their compounds, and 44 (54%) too low for metals' oxides. It orders only 24 of 35 clear pairs of films rightly, and wrongly makes nitride faster than silica in dilute HF, and Ge slower than Si in H₂O₂.", "A metal starts with at most four neighbours here, fewer than it has in many solids, and so may react far more easily than its film. Its levels include its uptake of water, which is taken to be fast, so they aren't like for like with a nonmetal's. It can take up only the case's own few waters, which it shares with any second metal, so it may still have too few."], "members": [{"member": "MoO₂(OH)–OMoO₂OH", "note": "Hydrolysis.", "ωB97M-V": 29.7, "PBE0-D3(BJ)": 18.9, "r²SCAN-D4": 16.8, "LC-ωPBE-D3(BJ)": 24.7, "ωB97M-V in C-PCM": 34.4}, {"member": "WO₂(OH)–OWO₂OH", "note": "Hydrolysis.", "ωB97M-V": 43.0, "PBE0-D3(BJ)": 42.9, "r²SCAN-D4": 46.2, "LC-ωPBE-D3(BJ)": 43.6, "ωB97M-V in C-PCM": 45.7}], "agreement": {"margin": 4.0, "all methods": {"on_each_member's_sign": {"agree": 2, "disagree": 0}, "on_each_pair's_order": {"agree": 1, "disagree": 0}}, "PBE0-D3(BJ) against ωB97M-V": {"on_each_member's_sign": {"agree": 2, "disagree": 0}, "on_each_pair's_order": {"agree": 1, "disagree": 0}, "mean_difference": -5.45, "mean_absolute_difference_as_percent_of_the_mean_size": 15.0, "mean_absolute_difference_in_changes_between_members_as_percent_of_their_mean_size": 80.5}, "r²SCAN-D4 against ωB97M-V": {"on_each_member's_sign": {"agree": 2, "disagree": 0}, "on_each_pair's_order": {"agree": 1, "disagree": 0}, "mean_difference": -4.85, "mean_absolute_difference_as_percent_of_the_mean_size": 22.1, "mean_absolute_difference_in_changes_between_members_as_percent_of_their_mean_size": 121.1}, "LC-ωPBE-D3(BJ) against ωB97M-V": {"on_each_member's_sign": {"agree": 2, "disagree": 0}, "on_each_pair's_order": {"agree": 1, "disagree": 0}, "mean_difference": -2.2, "mean_absolute_difference_as_percent_of_the_mean_size": 7.7, "mean_absolute_difference_in_changes_between_members_as_percent_of_their_mean_size": 42.1}, "ωB97M-V in C-PCM against ωB97M-V": {"on_each_member's_sign": {"agree": 2, "disagree": 0}, "on_each_pair's_order": {"agree": 1, "disagree": 0}, "mean_difference": 3.7, "mean_absolute_difference_as_percent_of_the_mean_size": 10.2, "mean_absolute_difference_in_changes_between_members_as_percent_of_their_mean_size": 15.0}}}, {"quantity": "the path's highest free energy above the separate reactants at 25 °C, in kJ/mol", "methods_and_checks": ["Each cluster is a free molecule, whose name gives the bond that breaks after a dash, or as atoms 1 and 2 of its SMILES, and one step's rate isn't a film's etch rate. The functionals' values are def2-TZVPD single points by PySCF 2.15.1, in SMD water unless another continuum is named, on B3LYP-D4's structures, which a learned potential proposed, and with B3LYP-D4's vibrations. Any CCSD(T) is Psi4 1.11's DLPNO, with MP2's correction to the basis limit and ωB97M-V's solvation. The separate reactants are the cluster alone, and the etchant with its waters, each at 1 mol/L but for water, which is pure. Every method's barrier is along the path whose top is the lowest found by ωB97M-V, though it may start from a minimum beside that path, and every method's highest free energy is on that same path, which needn't be the lowest by the other methods. These calculations missed their check against measurements. ωB97M-V's barriers are 13 kJ/mol (17%) off on average for molecules in water, and order 49 of 53 clearly different pairs rightly, but its differences are about as far off as the measured ones are large. Against films' etch rates it's 27 kJ/mol (30%) off for Si, Ge and their compounds, and 44 (54%) too low for metals' oxides. It orders only 24 of 35 clear pairs of films rightly, and wrongly makes nitride faster than silica in dilute HF, and Ge slower than Si in H₂O₂.", "A metal starts with at most four neighbours here, fewer than it has in many solids, and so may react far more easily than its film. Its levels include its uptake of water, which is taken to be fast, so they aren't like for like with a nonmetal's. It can take up only the case's own few waters, which it shares with any second metal, so it may still have too few."], "members": [{"member": "MoO₂(OH)–OMoO₂OH", "ωB97M-V": 22.8, "PBE0-D3(BJ)": 15.6, "r²SCAN-D4": -0.3, "LC-ωPBE-D3(BJ)": 20.0, "ωB97M-V in C-PCM": 13.1}, {"member": "WO₂(OH)–OWO₂OH", "ωB97M-V": -11.2, "PBE0-D3(BJ)": 6.2, "r²SCAN-D4": -15.2, "LC-ωPBE-D3(BJ)": -11.4, "ωB97M-V in C-PCM": -42.5}], "agreement": {"margin": 4.0, "all methods": {"on_each_member's_sign": {"agree": 0, "disagree": 1, "too_close_to_tell": 1}, "on_each_pair's_order": {"agree": 1, "disagree": 0}}, "PBE0-D3(BJ) against ωB97M-V": {"on_each_member's_sign": {"agree": 1, "disagree": 1}, "on_each_pair's_order": {"agree": 1, "disagree": 0}, "mean_difference": 5.1, "mean_absolute_difference_as_percent_of_the_mean_size": 72.4, "mean_absolute_difference_in_changes_between_members_as_percent_of_their_mean_size": 72.4}, "r²SCAN-D4 against ωB97M-V": {"on_each_member's_sign": {"agree": 1, "disagree": 0, "too_close_to_tell": 1}, "on_each_pair's_order": {"agree": 1, "disagree": 0}, "mean_difference": -13.6, "mean_absolute_difference_as_percent_of_the_mean_size": 79.7, "mean_absolute_difference_in_changes_between_members_as_percent_of_their_mean_size": 56.2}, "LC-ωPBE-D3(BJ) against ωB97M-V": {"on_each_member's_sign": {"agree": 2, "disagree": 0}, "on_each_pair's_order": {"agree": 1, "disagree": 0}, "mean_difference": -1.5, "mean_absolute_difference_as_percent_of_the_mean_size": 8.8, "mean_absolute_difference_in_changes_between_members_as_percent_of_their_mean_size": 7.6}, "ωB97M-V in C-PCM against ωB97M-V": {"on_each_member's_sign": {"agree": 2, "disagree": 0}, "on_each_pair's_order": {"agree": 1, "disagree": 0}, "mean_difference": -20.5, "mean_absolute_difference_as_percent_of_the_mean_size": 120.6, "mean_absolute_difference_in_changes_between_members_as_percent_of_their_mean_size": 63.5}}}, {"quantity": "the free energy of the whole reaction with the neutral reagent, between separate molecules with no explicit water at 25 °C, in kJ/mol", "methods_and_checks": ["Each cluster is a free molecule, whose name gives the bond that breaks after a dash, or as atoms 1 and 2 of its SMILES, and one step's rate isn't a film's etch rate. The functionals' values are def2-TZVPD single points by PySCF 2.15.1, in SMD water unless another continuum is named, on B3LYP-D4's structures, which a learned potential proposed, and with B3LYP-D4's vibrations. Any CCSD(T) is Psi4 1.11's DLPNO, with MP2's correction to the basis limit and ωB97M-V's solvation. The separate reactants are the cluster alone, and the etchant with its waters, each at 1 mol/L but for water, which is pure.", "Against eight measured equilibria, ωB97M-V's net reactions are 28 kJ/mol (109%) too favourable for the four in which HF replaces a borate's OH, and 6 (47%) off on average for the rest."], "members": [{"member": "MoO₂(OH)–OMoO₂OH", "ωB97M-V": 1.7, "PBE0-D3(BJ)": 5.8, "r²SCAN-D4": 2.4, "LC-ωPBE-D3(BJ)": 6.6, "CCSD(T)": 15.6, "ωB97M-V in C-PCM": -2.0}, {"member": "WO₂(OH)–OWO₂OH", "ωB97M-V": 1.2, "PBE0-D3(BJ)": 3.6, "r²SCAN-D4": 1.2, "LC-ωPBE-D3(BJ)": 4.3, "CCSD(T)": 12.2, "ωB97M-V in C-PCM": -3.8}], "agreement": {"margin": 4.0, "all methods": {"on_each_member's_sign": {"agree": 0, "disagree": 0, "too_close_to_tell": 2}, "on_each_pair's_order": {"agree": 0, "disagree": 0, "too_close_to_tell": 1}}, "PBE0-D3(BJ) against ωB97M-V": {"on_each_member's_sign": {"agree": 0, "disagree": 0, "too_close_to_tell": 2}, "on_each_pair's_order": {"agree": 0, "disagree": 0, "too_close_to_tell": 1}, "mean_difference": 3.25, "mean_absolute_difference_as_percent_of_the_mean_size": null, "mean_absolute_difference_in_changes_between_members_as_percent_of_their_mean_size": null}, "r²SCAN-D4 against ωB97M-V": {"on_each_member's_sign": {"agree": 0, "disagree": 0, "too_close_to_tell": 2}, "on_each_pair's_order": {"agree": 0, "disagree": 0, "too_close_to_tell": 1}, "mean_difference": 0.35, "mean_absolute_difference_as_percent_of_the_mean_size": null, "mean_absolute_difference_in_changes_between_members_as_percent_of_their_mean_size": null}, "LC-ωPBE-D3(BJ) against ωB97M-V": {"on_each_member's_sign": {"agree": 0, "disagree": 0, "too_close_to_tell": 2}, "on_each_pair's_order": {"agree": 0, "disagree": 0, "too_close_to_tell": 1}, "mean_difference": 4.0, "mean_absolute_difference_as_percent_of_the_mean_size": null, "mean_absolute_difference_in_changes_between_members_as_percent_of_their_mean_size": null}, "CCSD(T) against ωB97M-V": {"on_each_member's_sign": {"agree": 0, "disagree": 0, "too_close_to_tell": 2}, "on_each_pair's_order": {"agree": 0, "disagree": 0, "too_close_to_tell": 1}, "mean_difference": 12.4, "mean_absolute_difference_as_percent_of_the_mean_size": null, "mean_absolute_difference_in_changes_between_members_as_percent_of_their_mean_size": null}, "ωB97M-V in C-PCM against ωB97M-V": {"on_each_member's_sign": {"agree": 0, "disagree": 0, "too_close_to_tell": 2}, "on_each_pair's_order": {"agree": 0, "disagree": 0, "too_close_to_tell": 1}, "mean_difference": -4.35, "mean_absolute_difference_as_percent_of_the_mean_size": null, "mean_absolute_difference_in_changes_between_members_as_percent_of_their_mean_size": null}}}]}